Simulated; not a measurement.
{"formula": "Cu5Au5In2", "space_group": "C2/m", "property": "optical response and colour of a metal", "method": {"name": "r²SCAN", "program": "dft", "known_error": "In our tests on 21 metals, its reflectance near 633 nm missed the measured one by 4 percentage points in the median, but by 19 to 28 in copper, TiN and AuAl₂, and in an earlier test by 38 in VN."}, "notes": ["The spectrum is that of independent particles, without local fields or spin–orbit coupling. The free electrons' damping isn't calculated, but taken as 0.1 eV. The transitions between bands are smeared by 0.1 eV, and their lifetimes, which would smooth peaks and dips, are left out.", "A reflectance is a flat surface's at normal incidence, and the colour is that of its mirror reflection in daylight. They and ε are means over polarisations. The film is free-standing and has that mean ε, and the sunlight is AM1.5G. The sphere is far smaller than the wavelength, and a value for a range is a mean over photon energy.", "r²SCAN puts the filled d bands of Cu and Au too high, so any transitions from them begin too low, in a true metal by some tenths of an eV.", "The lowest plasmon is taken as the first energy at which ε₁ rises through zero with an ε₂ under 2, or under 5 if that zero is sharp."], "structure": {"cell": {"a": 12.577, "b": 3.612, "c": 9.418, "beta": 118.02}, "sites": [["Cu", "2a", 0, 0, 0], ["Cu", "4i", 0.1773, 0, 0.5054], ["Cu", "4i", 0.2506, 0, 0.2807], ["Au", "2d", 0, 0.5, 0.5], ["Au", "4i", 0.3364, 0, 0.974], ["Au", "4i", 0.4112, 0, 0.7371], ["In", "4i", 0.0936, 0, 0.7591]], "relaxed_in": "r²SCAN", "starting_structure": "a calculated one from the Alexandria database"}, "values": {"unscreened_plasma_energy_of_free_electrons_eV": 7.14, "least_unscreened_plasma_energy_over_polarisations_eV": 6.85, "polarisation_of_plasmon_and_onset": "none, as they are those of the mean ε", "lowest_plasmon_eV": null, "interband_onset_eV": null, "reflectance_percent": {"450 nm": 55, "550 nm": 60, "633 nm": 73, "650 nm": 76}, "permittivity_at_633_nm": {"ε1": -11, "ε2": 8.0}, "interband_ε2": {"0.5 eV": 111, "0.75 eV": 51, "1 eV": 27, "1.25 eV": 14, "1.5 eV": 8.4, "2 eV": 7.7, "3 eV": 8.9, "5 eV": 5.0}, "plasmonic_quality_−ε1/ε2_at_633_nm": 1.4, "colour_CIELAB": {"L*": 83, "a*": 5, "b*": 6, "C*": 8}, "sunlight_absorbed_by_an_opaque_piece_percent": 23, "daylight_through_a_10_nm_film_percent": 37, "width_of_hyperbolic_range_eV": 0.0, "absorption_of_a_small_sphere_in_water_um2_per_um3": {"400 to 700 nm": 24, "700 to 1350 nm": 1.9}, "mean_interband_ε2_from_800_to_2500_nm": 35}, "ground_state": {"method": "r²SCAN", "program": "dft", "energy_above_hull_meV_per_atom": 53, "magnetic_order": "none"}, "notes_on_the_results": {"notes": ["The free electrons' plasma energy is 7.14 eV (7.5 along a, 7.1 along b and 6.8 perpendicular to the ab plane). The mean ε₁ first rises through zero at 9.82 eV, but with an ε₂ of 2.3 that is too damped to count as a plasmon. With such a loss a zero counts only if its width is under a fifth of its energy, and this one's width is more than that energy. The mean ε has no plasmon up to 22 eV.", "Up to 8 eV, the mean ε₂ of the transitions between bands has a local peak of 10 at 2.5 eV. It is already over 1 at 0.3 eV, the lowest energy that is looked at, so no onset is given.", "At 633 nm, depending on the polarisation, the reflectance runs from 70 to 75%, a contrast of 5 points.", "The absorption of a small sphere of it in water has no strong, clear peak between 0.5 and 5 eV, but rises to 90 μm² per μm³ by 5 eV. The sphere's plasmon needs ε₁ near −3.5 and a small ε₂."]}, "run_times": {"this_property": ["r²SCAN single point with independent-particle optics (12 atoms, 400 k-points, 169 bands, k·p interpolation between the k-points): 3.1 min on 16 vCPUs (Intel Xeon)."]}}